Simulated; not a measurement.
{"formula": "Zn2Ga2O5", "space_group": "R3m", "property": "electric field gradients and quadrupole couplings", "method": {"name": "r²SCAN", "program": "dft", "known_error": "In our tests on 74 crystals, 83 quadrupole couplings of various elements lay typically 10% from the measured ones, and within 25% four times in five, though small ones can be far off."}, "notes": ["The gradients are for atoms at rest. Vzz is the tensor's principal value of largest size. A coupling is the size of eQVzz/h, for the isotope's tabulated quadrupole moment Q (Stone, IAEA, INDC(NDS)-0833, 2021). A site's number counts its element's sites in the structure's order.", "The remaining notes are on the crystal's structure and ground state.", "The gap of an oxide of Zn, Cd, In or tetravalent Sn in r²SCAN is often half the real one."], "values": {"sites": {"Zn1": {"Vzz_1e21_V_per_m2": 0.102, "asymmetry": 0.0, "isotope": "67Zn", "quadrupole_coupling_size_MHz": 0.302, "highest_NQR_line_MHz": 0.091}, "Zn2": {"Vzz_1e21_V_per_m2": 0.22, "asymmetry": 0.0, "isotope": "67Zn", "quadrupole_coupling_size_MHz": 0.648, "highest_NQR_line_MHz": 0.194}, "Ga1": {"Vzz_1e21_V_per_m2": -0.167, "asymmetry": 0.0, "Vzz_axis": "along c (towards a neighbouring O)", "isotope": "69Ga", "quadrupole_coupling_size_MHz": 0.689, "highest_NQR_line_MHz": 0.344}, "Ga2": {"Vzz_1e21_V_per_m2": 4.9, "asymmetry": 0.0, "Vzz_axis": "along c", "isotope": "69Ga", "quadrupole_coupling_size_MHz": 20.2, "highest_NQR_line_MHz": 10.1}, "O1": {"Vzz_1e21_V_per_m2": -11.3, "asymmetry": 0.0, "isotope": "17O", "quadrupole_coupling_size_MHz": 7.02, "highest_NQR_line_MHz": 2.11}, "O2": {"Vzz_1e21_V_per_m2": -1.23, "asymmetry": 0.0, "isotope": "17O", "quadrupole_coupling_size_MHz": 0.759, "highest_NQR_line_MHz": 0.228}, "O3": {"Vzz_1e21_V_per_m2": 1.65, "asymmetry": 0.0, "isotope": "17O", "quadrupole_coupling_size_MHz": 1.02, "highest_NQR_line_MHz": 0.306}, "O4": {"Vzz_1e21_V_per_m2": 1.69, "asymmetry": 0.0, "isotope": "17O", "quadrupole_coupling_size_MHz": 1.05, "highest_NQR_line_MHz": 0.314}, "O5": {"Vzz_1e21_V_per_m2": -1.2, "asymmetry": 0.0, "isotope": "17O", "quadrupole_coupling_size_MHz": 0.745, "highest_NQR_line_MHz": 0.224}}}, "structure": {"cell": {"a": 3.176, "c": 33.635}, "sites": [["Zn", "3a", 0, 0, 0], ["Zn", "3a", 0, 0, 0.1598], ["Ga", "3a", 0, 0, 0.4133], ["Ga", "3a", 0, 0, 0.5798], ["O", "3a", 0, 0, 0.08], ["O", "3a", 0, 0, 0.2183], ["O", "3a", 0, 0, 0.3538], ["O", "3a", 0, 0, 0.4728], ["O", "3a", 0, 0, 0.9415]], "relaxed_in": "r²SCAN", "starting_structure": "a calculated one from the Alexandria database"}, "ground_state": {"method": "r²SCAN", "program": "dft", "energy_above_hull_meV_per_atom": 89, "magnetic_order": "none"}, "notes_on_the_results": {"notes": ["By Löwdin's projections, Ga1's p orbital along the axis of Vzz holds 0.46 electrons, and the two across it 0.42 each on average; Ga2's p orbital along the axis of Vzz holds 0.43 electrons, and the two across it 0.42 each on average. These counts move charge from anions to cations, so they compare only between sites with like neighbours, and to about 0.03 electron. In our tests an imbalance of under 0.2 electron followed the gradient poorly."]}, "run_times": {"this_property": ["r²SCAN single point with electric field gradients (9 atoms, 432 k-points): 10 s on 4 vCPUs (AMD EPYC).", "r²SCAN single point (9 atoms, 432 k-points): 11 s on 4 vCPUs (AMD EPYC).", "Together these used 84 vCPU-seconds."]}}